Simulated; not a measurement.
{"formula": "Ba2SnSbSe5", "space_group": "Cmc2_1", "property": "surface energy and work function", "of": {"face": "(0 0 1)", "terminations": ["Se, with Sn at 1.14 Å beneath it as cut", "Se, with Sb at 0.29 Å and Se at 2.02 Å beneath it as cut"]}, "method": {"name": "r²SCAN+rVV10 on a slab", "program": "dft", "known_error": "In our r²SCAN tests, work functions were 0.2 eV too low on average and up to 0.7 (37 faces of 16 crystals), and five elements' mean surface energies within 21% of measurement; compounds' are untested."}, "notes": ["The surface stress is rough: in our test on one face of a metal, it went from 0.8 to 1.9 N/m with the mesh and the thickness.", "The cut isn't flat, but goes round some atoms.", "The cut breaks 9.2 Ba–Se (3.38 to 3.70 Å) and 4.6 Sb–Se (3.11 Å) bonds per nm², besides 2.3 Sb–Se (3.35 Å) contacts, for the two new faces together.", "The slab's two sides differ, so its energy and stress are their means, and any pair of numbers is in the order of the terminations.", "The slab is bare and stoichiometric. A learned potential (PET-OMat) chose its cut and starting positions, from which r²SCAN+rVV10 relaxed it, with its middle held. A reconstruction may have been missed, and no other thickness was tried.", "The values leave out spin–orbit coupling."], "caution": "Some of these results are doubtful; see the notes after them.", "structure": {"cell": {"a": 4.647, "b": 18.718, "c": 12.581}, "sites": [["Ba", "4a", 0, 0.1148, 0], ["Ba", "4a", 0, 0.126, 0.3817], ["Sn", "4a", 0, 0.4404, 0.2368], ["Sb", "4a", 0, 0.2187, 0.665], ["Se", "4a", 0, 0.0402, 0.6462], ["Se", "4a", 0, 0.2865, 0.0279], ["Se", "4a", 0, 0.3107, 0.3238], ["Se", "4a", 0, 0.3562, 0.6883], ["Se", "4a", 0, 0.4976, 0.9196]], "relaxed_in": "r²SCAN+rVV10", "starting_structure": "a calculated one from the Alexandria database", "slab": {"atoms": 18, "thickness_A": 12.6, "surface_cell": {"a": 4.65, "b": 9.64, "gamma": 76.1}}}, "values": {"mean_surface_energy_J_per_m2": 0.47, "work_function_eV": [4.79, 4.68], "mean_tensile_surface_stress_averaged_over_directions_N_per_m": 0.5, "outer_atoms_move_out_from_slab_middle_A": [{"Se": -0.41}, {"Se": -0.18}]}, "ground_state": {"method": "r²SCAN+rVV10", "program": "dft", "energy_above_hull_meV_per_atom": 35, "magnetic_order": "none"}, "notes_on_the_results": {"notes": ["The final run, on a finer mesh than the relaxation's, leaves forces of up to 0.09 eV/Å, so the moves are rough."]}, "run_times": {"this_property": ["The learned potential PET-OMat, first guess at the structure, which DFT may not use (18 atoms): 8 s on 4 vCPUs (AMD EPYC).", "The learned potential PET-OMat, screening and relaxations of candidate slabs, 3 runs (at most 112 atoms): from 61 s (1 face) to 5.6 min (14 faces) on 16 vCPUs, summing to 7.8 min.", "r²SCAN+rVV10 relaxation in a fixed cell, 5 runs (cell with vacuum): from 97 s (18 atoms, 32 k-points, 7 steps) to 12 min (72 atoms, 12 k-points, 7 steps) on 16 vCPUs (Intel Xeon), summing to 32 min.", "r²SCAN+rVV10 single point, 8 runs: from 1.7 min (18 atoms, 72 k-points, cell with vacuum) to 13 min (72 atoms, 20 k-points, cell with vacuum) on 16 vCPUs (Intel Xeon), summing to 40 min.", "r²SCAN+rVV10 single point with band energies, 2 runs (72 atoms, 20 k-points, bands at 14 k-points, cell with vacuum): 4.2 to 13 min each on 16 vCPUs.", "Together these used 26 vCPU-hours.", "These runs were for 5 cuts of its faces together."]}}